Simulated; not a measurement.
{"formula": "Co5Ga4Al", "space_group": "P4/mmm", "property": "plasma frequency and Fermi velocity", "method": {"name": "r²SCAN", "program": "The DFT code and BoltzTraP2 26.3.1", "known_error": "In our tests on 28 metals, its plasma frequencies missed the measured ones by 13% in the median and were mostly too high, most of all in the magnets Fe and FeSn, at 1.7 and 2.6 times the measured."}, "notes": ["BoltzTraP2 interpolated the bands from 648 irreducible k-points. The sums over the Fermi surface are at 300 K, without spin–orbit coupling. The plasma frequency is Drude's, unscreened. All electrons are taken to have one mean free path λ, which isn't calculated. Correlations that make electrons heavier are left out.", "These are the figures of the magnetic order that is given, and can change much with that order.", "The remaining notes are on the crystal's structure and ground state.", "r²SCAN can give a metal moments that are too large, or that the real one lacks, and can choose the wrong order."], "values": {"plasma_frequency_eV": 4.31, "rms_fermi_velocity_1e5_m_per_s": 5.18, "resistivity_times_mean_free_path_1e-16_ohm_m2": 14.4, "lowest_plasma_frequency_eV": 3.07, "highest_plasma_frequency_eV": 4.81, "resistivity_times_mean_free_path_along_best_axis_1e-16_ohm_m2": 11.3, "resistivity_times_mean_free_path_along_worst_axis_1e-16_ohm_m2": 31.0}, "structure": {"cell": {"a": 2.877, "c": 13.994}, "sites": [["Co", "1a", 0, 0, 0], ["Co", "2g", 0, 0, 0.2005], ["Co", "2g", 0, 0, 0.4001], ["Ga", "2h", 0.5, 0.5, 0.1003], ["Ga", "2h", 0.5, 0.5, 0.3012], ["Al", "1d", 0.5, 0.5, 0.5]], "relaxed_in": "r²SCAN", "starting_structure": "a calculated one from the Alexandria database"}, "ground_state": {"method": "r²SCAN", "program": "dft", "energy_above_hull_meV_per_atom": 0, "magnetic_order": "antiferromagnetic"}, "notes_on_the_results": {"notes": ["The plasma frequency is 4.81 eV in the ab plane and 3.07 along c, with a root mean square of 4.31.", "The resistivity times λ is 11.3 × 10⁻¹⁶ Ω m² in the ab plane and 31.0 along c, with a harmonic mean of 14.4."]}, "run_times": {"this_property": ["r²SCAN single point with band energies, 8 runs (20 atoms, 392 k-points, spin-polarised): from 24 s (bands at 55 k-points) to 55 s (bands at 324 k-points) on 16 vCPUs (AMD EPYC), summing to 6.0 min.", "BoltzTraP2, band interpolation and Boltzmann transport, 4 runs (20 atoms, 34 bands): from 8 s (55 irreducible k-points) to 12 s (648 irreducible k-points) on 4 vCPUs (AMD EPYC), summing to 36 s.", "Together these used 99 vCPU-minutes."]}}